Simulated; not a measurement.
{"series": "surface segregation, as the crystal changes (dopant: Pb; face: (111)-2×2 with adatoms; cover: none)", "what_changes": "the crystal", "about": "These values are gathered from the members' own records, and the series may have further members that aren't given here. A pair of members is compared in the methods that have both. The methods disagree on it if two put it in opposite orders, each by more than any stated margin, and it's otherwise too close to tell if one is within that margin. Signs are counted likewise. A percentage is null where the mean size is within the margin. Agreement between methods doesn't show that they're right.", "quantities": [{"quantity": "the segregation energy from a deep layer to the lowest site in the outermost layer of the atoms that it replaces, with any cover left in place, in eV", "methods_and_checks": ["Plane-wave PAW DFT on slabs in the DFT code, with no zero-point terms. The structures were relaxed with r²SCAN+rVV10, and any other method is a single point on those. This sort of step missed our check against measurements. Against 6 measured segregation enthalpies on Si(001) and Ge(001), r²SCAN+rVV10 was off by 0.29 eV on average (53% of their mean size), and too low in 4. On the same structures the error was 0.30 eV (53%) in HSE06-D3(BJ), 0.26 eV (47%) in rev-vdW-DF2, 0.28 eV (51%) in RPBE. Of 9 differences over 0.3 eV between those cases, r²SCAN+rVV10 had the right sign in 8, and was off by 0.39 eV (72%) on average. The references are all one laboratory's, from growth that may not have reached equilibrium, and no compound was checked. RPBE has no dispersion term, so can put a state that dispersion binds, as it does a large adsorbed molecule, far too high. The methods' agreement is therefore also counted without it. "], "members": [{"member": "Ge", "r²SCAN+rVV10": -1.36, "HSE06-D3(BJ)": -1.25, "rev-vdW-DF2": -1.3, "RPBE": -1.39}, {"member": "Si", "r²SCAN+rVV10": -1.89, "HSE06-D3(BJ)": -1.79, "rev-vdW-DF2": -1.99, "RPBE": -2.07}], "agreement": {"margin": 0.03, "all methods but RPBE": {"on_each_member's_sign": {"agree": 2, "disagree": 0}, "on_each_pair's_order": {"agree": 1, "disagree": 0}}, "all methods": {"on_each_member's_sign": {"agree": 2, "disagree": 0}, "on_each_pair's_order": {"agree": 1, "disagree": 0}}, "HSE06-D3(BJ) against r²SCAN+rVV10": {"on_each_member's_sign": {"agree": 2, "disagree": 0}, "on_each_pair's_order": {"agree": 1, "disagree": 0}, "mean_difference": 0.105, "mean_absolute_difference_as_percent_of_the_mean_size": 6.5, "mean_absolute_difference_in_changes_between_members_as_percent_of_their_mean_size": 1.9}, "rev-vdW-DF2 against r²SCAN+rVV10": {"on_each_member's_sign": {"agree": 2, "disagree": 0}, "on_each_pair's_order": {"agree": 1, "disagree": 0}, "mean_difference": -0.02, "mean_absolute_difference_as_percent_of_the_mean_size": 4.9, "mean_absolute_difference_in_changes_between_members_as_percent_of_their_mean_size": 30.2}, "RPBE against r²SCAN+rVV10": {"on_each_member's_sign": {"agree": 2, "disagree": 0}, "on_each_pair's_order": {"agree": 1, "disagree": 0}, "mean_difference": -0.105, "mean_absolute_difference_as_percent_of_the_mean_size": 6.5, "mean_absolute_difference_in_changes_between_members_as_percent_of_their_mean_size": 28.3}}}, {"quantity": "the segregation energy from a deep layer to the lowest site in the second outermost layer of the atoms that it replaces, with any cover left in place, in eV", "methods_and_checks": ["Plane-wave PAW DFT on slabs in the DFT code, with no zero-point terms. The structures were relaxed with r²SCAN+rVV10, and any other method is a single point on those. This sort of step missed our check against measurements. Against 6 measured segregation enthalpies on Si(001) and Ge(001), r²SCAN+rVV10 was off by 0.29 eV on average (53% of their mean size), and too low in 4. On the same structures the error was 0.30 eV (53%) in HSE06-D3(BJ), 0.26 eV (47%) in rev-vdW-DF2, 0.28 eV (51%) in RPBE. Of 9 differences over 0.3 eV between those cases, r²SCAN+rVV10 had the right sign in 8, and was off by 0.39 eV (72%) on average. The references are all one laboratory's, from growth that may not have reached equilibrium, and no compound was checked. RPBE has no dispersion term, so can put a state that dispersion binds, as it does a large adsorbed molecule, far too high. The methods' agreement is therefore also counted without it. "], "members": [{"member": "Ge", "r²SCAN+rVV10": -0.88, "HSE06-D3(BJ)": -0.82, "rev-vdW-DF2": -0.84, "RPBE": -0.89}, {"member": "Si", "r²SCAN+rVV10": -1.31, "HSE06-D3(BJ)": -1.2, "rev-vdW-DF2": -1.36, "RPBE": -1.44}], "agreement": {"margin": 0.03, "all methods but RPBE": {"on_each_member's_sign": {"agree": 2, "disagree": 0}, "on_each_pair's_order": {"agree": 1, "disagree": 0}}, "all methods": {"on_each_member's_sign": {"agree": 2, "disagree": 0}, "on_each_pair's_order": {"agree": 1, "disagree": 0}}, "HSE06-D3(BJ) against r²SCAN+rVV10": {"on_each_member's_sign": {"agree": 2, "disagree": 0}, "on_each_pair's_order": {"agree": 1, "disagree": 0}, "mean_difference": 0.085, "mean_absolute_difference_as_percent_of_the_mean_size": 7.8, "mean_absolute_difference_in_changes_between_members_as_percent_of_their_mean_size": 11.6}, "rev-vdW-DF2 against r²SCAN+rVV10": {"on_each_member's_sign": {"agree": 2, "disagree": 0}, "on_each_pair's_order": {"agree": 1, "disagree": 0}, "mean_difference": -0.005, "mean_absolute_difference_as_percent_of_the_mean_size": 4.1, "mean_absolute_difference_in_changes_between_members_as_percent_of_their_mean_size": 20.9}, "RPBE against r²SCAN+rVV10": {"on_each_member's_sign": {"agree": 2, "disagree": 0}, "on_each_pair's_order": {"agree": 1, "disagree": 0}, "mean_difference": -0.07, "mean_absolute_difference_as_percent_of_the_mean_size": 6.4, "mean_absolute_difference_in_changes_between_members_as_percent_of_their_mean_size": 27.9}}}]}